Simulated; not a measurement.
{"formula": "CuZnAl2", "space_group": "R-3m", "property": "relaxed structure and formation energy", "method": {"name": "r²SCAN", "program": "dft", "known_error": "On alloys and other crystals with few anions or none in our tests, it missed measured formation enthalpies by 0.05 eV per atom and volumes by 1.5% on average. Its competing phases and elements may have used any of our builds. Put on one zero, their energies agreed within 0.13 meV per atom in nine of ten, but about one magnetic run in fifty ended in another state."}, "notes": ["A learned potential took the relaxation's first steps, and DFT finished it. No distortion of lower symmetry was looked for, except any that an order of spins or orbitals brings, so the crystal may be unstable against one.", "The hull is built from a list of measured and predicted phases of these elements, in the same method. Most of those were relaxed by a learned potential and then loosely by DFT, which in a few left the potential's cell as it was.", "In our tests the cohesive energies of 22 transition metals missed by 0.4 eV per atom on average, and a compound carries its elements' errors in proportion.", "The states at the Fermi level are averaged over about 0.1 eV.", "The formation energy is relative to fcc Cu, hcp Zn and fcc Al."], "structure": {"cell": {"a": 2.832, "c": 24.777}, "sites": [["Cu", "3a", 0, 0, 0], ["Zn", "3b", 0, 0, 0.5], ["Al", "6c", 0, 0, 0.2541]], "relaxed_in": "r²SCAN", "before_relaxation": {"source": "a calculated one from the Alexandria database", "space_group": "R-3m", "cell": {"a": 2.889, "c": 24.794}, "sites": [["Cu", "3a", 0, 0, 0], ["Zn", "3b", 0, 0, 0.5], ["Al", "6c", 0, 0, 0.2543]]}}, "values": {"formation_energy_eV_per_atom": -0.051, "energy_above_hull_meV_per_atom": 107, "cohesive_energy_eV_per_atom": 3.19, "band_gap_eV": 0.0, "states_at_fermi_level_per_eV_per_atom": 0.26, "unenhanced_sommerfeld_coefficient_mJ_per_K2_per_mol_of_atoms": 0.61, "density_g_per_cm3": 5.3, "volume_Å3_per_atom": 14.34, "magnetic_order": "none", "dimensions_of_bonding": 3, "is_polar": false, "nearest_neighbours_Å": {"Cu–Al": 2.55, "Zn–Al": 2.71}, "neighbours": {"Cu": "6 Al at 2.55 Å and 6 Cu at 2.83 Å [cuboctahedron]", "Zn": "6 Al at 2.71 Å and 6 Zn at 2.83 Å [cuboctahedron]", "Al": "3 Cu at 2.55 Å, 3 Zn at 2.71 Å and 6 Al at 2.83 Å [cuboctahedron]"}, "lowest_mixture_of_other_formulas": [{"formula": "CuAl2", "space_group": "Fm-3m", "share_of_atoms": 0.75, "formation_energy_eV_per_atom": -0.211, "structure_is_from": "the Materials Project"}, {"formula": "Zn", "share_of_atoms": 0.25}], "energy_above_that_mixture_meV_per_atom": 107}, "notes_on_the_results": {"notes": ["Another structure of this formula, one built by analogy with a form of MgCuAl₂, in space group Cmcm, lies 15 meV per atom above the crystal.", "No lower state came from starting with parallel spins."]}, "run_times": {"relaxation_and_ground_state": ["The learned potential PET-MAD, first guess at the structure, which DFT may not use (4 atoms): 10 s on 4 vCPUs (AMD EPYC).", "r²SCAN single point, 4 runs (4 atoms): from 5 s (675 k-points, light settings) to 10 s (675 k-points, spin-polarised, light settings) on 4 vCPUs (AMD EPYC), summing to 27 s.", "r²SCAN relaxation (4 atoms, 784 k-points, 6 steps): 13 s on 4 vCPUs (AMD EPYC).", "r²SCAN relaxation (4 atoms, 4,563 k-points, 6 steps): 12 s on 16 vCPUs (AMD EPYC).", "r²SCAN single point with band energies (4 atoms, 784 k-points, bands at 438 k-points): 9 s on 4 vCPUs (AMD EPYC).", "Together these used 7.1 vCPU-minutes."]}}